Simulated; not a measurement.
{"reaction": "Se(OtBu)2 + NH3 → Se(NH2)(OtBu) + tBuOH", "what": "Exchange of OtBu in bis(tert-butoxo)selenium with NH3, in the gas", "ligands": {"OtBu": "tert-butoxo", "NH2": "amido"}, "about": "Each species is calculated as one uncharged molecule in vacuum, in its lowest form found, whatever its form in a real solid, liquid or vapour. Molecules are chosen to fill series, and some have never been made.", "series": ["Exchange of OtBu in M(OtBu)2 with NH3, in the gas", "Exchange of X in SeX2 with NH3, in the gas"], "method": {"program": "The DFT code, in Gaussian basis sets, with all electrons and scalar relativity (X2C).", "structures": "Shapes, conformers and spins were searched with the learned potential OrbMol-v2. The lowest few of each spin were then relaxed in PBE0-D3(BJ), which also gave the harmonic vibrations. That used x2c-TZVPPall on C and H, and the energies' basis on other atoms.", "energies": "Single points on those structures, each with a search for lower electronic states, in x2c-TZVPPall (quadruple zeta from K on) with added diffuse functions, and with no counterpoise correction. Open shells are unrestricted, and so is a singlet where that lowers it. Each species has the spin that is lowest in ωB97M-V, which is the main method. ωB97M(2) is a double hybrid.", "CCSD(T)": "On restricted Hartree–Fock orbitals, in x2c-TZVPPall, plus MP2's change on going to x2c-QZVPPall with added diffuse functions. Hf to Hg instead have cc-pwCVTZ-PP and cc-pwCVQZ-PP, with core potentials. The valence is correlated, with any shells just under it, and the rest is frozen. It isn't extrapolated to a complete basis.", "thermal_terms": "An ideal gas at 1 bar, of rigid rotors with PBE0-D3(BJ)'s unscaled harmonic vibrations. The entropy of modes under about 100 cm⁻¹ is damped by Grimme's formula. Only one conformer counts, so entropies and free energies of floppy molecules are rough. All the methods share these terms, and the spin–orbit shift.", "charges_and_bond_orders": "Intrinsic charges and spin populations come from the DFT code's own form of intrinsic atomic orbitals, and bond orders are Wiberg–Mayer indices in similar orbitals.", "spin_orbit_coupling": "Only degenerate radicals' first-order lowering is counted, from their PBE0 orbitals, or for a free atom from the DFT code's built-in PBE atom."}, "check_against_measurements": "This reaction counts as unchecked, as the check had too few cases like it. On 30 measured exchange enthalpies (nearly all the mean, per ligand, of replacing all of a centre's halides, methyls or hydrides with HF or water), ωB97M-V is off by a mean of 5 kJ/mol (11%), and passes the marks that were set beforehand.", "check_of_the_search": "Of 139 random reactions that were searched again, with 2.5 times the effort and other random starts, 0 of 263 species and 2 of 32 saddles came out over 4 kJ/mol lower. The largest fall in a barrier was 41 kJ/mol (13%). The reaction enthalpies moved by a mean of 0.1 kJ/mol (0.04%). That leaves out 1 whose repeat hadn't ended.", "products_less_reactants": {"enthalpy_at_298_K_kJ_per_mol": {"ωB97M-V": -2.5, "PBE0-D3(BJ)": -6.6, "r²SCAN-D4": 0.2, "ωB97M(2)": 1.5, "CCSD(T)": 0.3}, "agreement": "The 5 values leave its sign open, as at least one is within 4 kJ/mol of zero. They span 8 kJ/mol.", "its_parts_kJ_per_mol": {"ωB97M-V electronic energy": -3.9, "spin–orbit shift": 0.0, "PBE0-D3(BJ) zero-point energy": 5.3, "heating to 298 K": -3.8}, "PBE0-D3(BJ)_entropy_at_298_K_J_per_mol_K": 39, "ωB97M-V_Gibbs_energy_at_1_bar_kJ_per_mol": {"298 K": -14, "500 K": -24, "700 K": -34}, "D3(BJ)_dispersion's_part_of_PBE0's_value_kJ_per_mol": 8.8}, "barrier": {"path": "One step, in the reactant's spin, in which one molecule of the co-reactant binds to the centre, and passes a hydrogen to the leaving ligand's donor atom. No other mechanism was searched, and one may be faster. Any complex of the two reactants isn't calculated here. Where a Lewis acid meets a base such as NH3 or H2O, the barrier from their complex can be higher by 100 kJ/mol or more.", "search": "It's the lowest found in 40 tries with the learned potential OrbMol-v2, refined in ωB97M-V. Only the potential's own saddle, which lies close by, was followed downhill to both sides. ", "check_against_measurements": "This kind of step is unchecked, as the check had no such case. A check on 9 measured activation energies (of β-hydride elimination from alkyls of B, Al and Ga, and of the decay of SiH4, Si2H6 and GeH4) missed its marks, as only 5 gave a saddle in PBE0. With ωB97M-V added for such saddles, 9 of the same cases give one, and ωB97M-V is off by a mean of 10 kJ/mol (6.3%), and most on Si2H6, whose saddle lies under its products. Its changes between like molecules are 83% off, and too few are clear for a verdict.", "notes": ["PBE0-D3(BJ) gave no saddle here that could be followed down to both sides, so for this barrier the structures and vibrations of the saddle and the reactants are ωB97M-V's."], "from_the_separate_reactants_to_the_saddle_without_tunnelling": {"enthalpy_at_298_K_kJ_per_mol": {"ωB97M-V": 151.2, "PBE0-D3(BJ)": 137.8, "r²SCAN-D4": 131.3, "ωB97M(2)": 155.0, "CCSD(T)": 153.3}, "agreement": "The 5 values agree on its sign. They span 24 kJ/mol, or 16% of ωB97M-V's.", "its_parts_kJ_per_mol": {"ωB97M-V electronic energy": 153.8, "spin–orbit shift": 0.0, "ωB97M-V zero-point energy": 2.8, "heating to 298 K": -5.4}, "ωB97M-V_entropy_at_298_K_J_per_mol_K": -157, "ωB97M-V_Gibbs_energy_at_1_bar_kJ_per_mol": {"298 K": 198, "500 K": 230, "700 K": 261}, "D3(BJ)_dispersion's_part_of_PBE0's_value_kJ_per_mol": -12.8}, "saddle_in_ωB97M-V_with_PBE0's_charges_and_orders": {"imaginary_wavenumber_cm⁻¹": 226, "breaking": [{"bond": "N–H", "length_Å": 1.525, "order": 0.27}, {"bond": "Se–O", "length_Å": 2.053, "order": 0.49}], "forming": [{"bond": "O–H", "length_Å": 1.042, "order": 0.58}, {"bond": "Se–N", "length_Å": 2.093, "order": 0.61}], "moving_hydrogen's_intrinsic_charge_e": 0.37, "centre's_intrinsic_charge_e": 0.6, "atoms_Å": "Se 0.000 0.000 0.000; C -1.116 3.839 1.436; C 0.026 2.991 0.893; C 0.912 3.801 -0.034; C 0.834 2.369 2.019; O -0.629 1.952 0.083; H -1.758 3.253 2.096; H -1.720 4.233 0.619; H -0.715 4.677 2.004; H 1.694 3.171 -0.447; H 1.370 4.618 0.525; H 0.323 4.226 -0.847; H 1.259 3.165 2.631; H 0.208 1.744 2.656; H 1.647 1.763 1.621; C 2.961 1.393 -2.548; C 1.623 0.729 -2.242; C 1.639 -0.713 -2.747; C 0.487 1.505 -2.903; O 1.518 0.750 -0.810; H 3.159 1.384 -3.621; H 3.766 0.862 -2.040; H 2.963 2.428 -2.207; H 2.429 -1.274 -2.245; H 1.822 -0.742 -3.822; H 0.686 -1.204 -2.554; H 0.607 1.493 -3.987; H 0.480 2.540 -2.567; H -0.478 1.059 -2.661; N -1.870 0.124 0.931; H -1.458 1.546 0.568; H -2.571 -0.394 0.418; H -1.821 -0.241 1.874"}}, "rates": {"method": "Transition-state theory for this one path, with no tunnelling or recrossing, for a free precursor molecule in 100 Pa of the co-reactant. It's capped where the step or its reverse would outrun the collisions of hard spheres 5 Å across. Where the two bind by over about 90 kJ/mol, most of the precursor can be held as their complex, and reacts more slowly than this. It's the forward rate alone, in the high-pressure limit, so a small molecule at a reactor's pressure can be far slower, and a surface far faster. The rates aren't checked against measurements, and an error of 10 kJ/mol changes one 8-fold at 300 °C. The methods share their entropies, whose error can be tenfold too, and isn't in the spread.", "200 °C": {"log10_of_the_rate_per_s": {"ωB97M-V": -14.9, "PBE0-D3(BJ)": -13.4, "r²SCAN-D4": -12.7, "ωB97M(2)": -15.3, "CCSD(T)": -15.1}, "spread_across_methods_in_powers_of_ten": 2.6, "in_ωB97M-V": {"set_by": "the saddle", "ΔH_kJ_per_mol": 151, "log10_of_the_prefactor_of_exp(−ΔH/RT)_per_s": 1.8}}, "300 °C": {"log10_of_the_rate_per_s": {"ωB97M-V": -11.9, "PBE0-D3(BJ)": -10.7, "r²SCAN-D4": -10.1, "ωB97M(2)": -12.3, "CCSD(T)": -12.1}, "spread_across_methods_in_powers_of_ten": 2.2, "in_ωB97M-V": {"set_by": "the saddle", "ΔH_kJ_per_mol": 152, "log10_of_the_prefactor_of_exp(−ΔH/RT)_per_s": 1.9}}, "400 °C": {"log10_of_the_rate_per_s": {"ωB97M-V": -9.8, "PBE0-D3(BJ)": -8.7, "r²SCAN-D4": -8.2, "ωB97M(2)": -10.1, "CCSD(T)": -9.9}, "spread_across_methods_in_powers_of_ten": 1.8, "in_ωB97M-V": {"set_by": "the saddle", "ΔH_kJ_per_mol": 153, "log10_of_the_prefactor_of_exp(−ΔH/RT)_per_s": 2.1}}}, "species": [{"species": "Se(OtBu)2", "name": "bis(tert-butoxo)selenium", "formula": "C8H18O2Se", "spin": "singlet", "starts_relaxed": {"by the learned potential": 32, "by DFT, until clearly higher": 1}, "in_PBE0-D3(BJ)": {"bonds_to_the_centre": [{"ligand": "OtBu", "count": 2, "distances_Å": {"Se–O": 1.778}, "bond_order": 0.88, "relaxed_force_constant_N_per_m": 344, "ligand's_intrinsic_charge_e": -0.33}], "angles_degrees": {"O–Se–O": [102]}, "centre's_charge_e": {"intrinsic": 0.65, "Bader": 0.96}, "dipole_moment_D": 0.58, "highest_filled_level_eV": -6.1, "orbital_gap_eV": 5.7, "zero_point_energy_kJ_per_mol": 661.0, "entropy_at_298_K_J_per_mol_K": 491, "strongest_harmonic_infrared_bands_[cm⁻¹,km/mol]": [[786, 71], [892, 161], [1201, 174], [1390, 104], [3140, 175]], "atoms_Å": "Se 0.000 0.000 0.000; C -0.507 2.085 2.448; C -0.032 2.573 1.091; C -0.663 3.910 0.746; C 1.482 2.660 1.038; O -0.532 1.696 0.049; H -0.086 1.103 2.672; H -1.596 2.015 2.468; H -0.189 2.774 3.233; H -0.342 4.236 -0.244; H -0.368 4.667 1.475; H -1.751 3.829 0.748; H 1.841 3.370 1.786; H 1.936 1.689 1.242; H 1.814 2.992 0.054; C 0.940 -1.289 -2.837; C 1.464 0.061 -2.381; C 0.612 1.192 -2.927; C 2.919 0.238 -2.777; O 1.511 0.107 -0.931; H 0.961 -1.358 -3.925; H -0.092 -1.431 -2.510; H 1.553 -2.094 -2.427; H -0.425 1.091 -2.605; H 0.636 1.183 -4.018; H 0.985 2.156 -2.577; H 3.021 0.209 -3.863; H 3.529 -0.557 -2.348; H 3.295 1.196 -2.416"}}, {"species": "NH3", "name": "ammonia", "formula": "H3N", "smiles": "N", "spin": "singlet"}, {"species": "Se(NH2)(OtBu)", "name": "amido(tert-butoxo)selenium", "formula": "C4H11NOSe", "spin": "singlet", "starts_relaxed": {"by the learned potential": 32, "by DFT, until clearly higher": 1}, "in_PBE0-D3(BJ)": {"bonds_to_the_centre": [{"ligand": "NH2", "count": 1, "distances_Å": {"Se–N": 1.802}, "bond_order": 1.03, "relaxed_force_constant_N_per_m": 310, "ligand's_intrinsic_charge_e": -0.19}, {"ligand": "OtBu", "count": 1, "distances_Å": {"Se–O": 1.803}, "bond_order": 0.82, "relaxed_force_constant_N_per_m": 311, "ligand's_intrinsic_charge_e": -0.36}], "angles_degrees": {"N–Se–O": [105]}, "centre's_charge_e": {"intrinsic": 0.56, "Bader": 0.86}, "dipole_moment_D": 1.95, "highest_filled_level_eV": -6.27, "orbital_gap_eV": 5.89, "zero_point_energy_kJ_per_mol": 400.6, "entropy_at_298_K_J_per_mol_K": 399, "strongest_harmonic_infrared_bands_[cm⁻¹,km/mol]": [[556, 239], [910, 59], [1211, 92], [1387, 53], [3136, 56]], "atoms_Å": "Se 0.000 0.000 0.000; N 0.843 -0.242 1.575; H 1.304 0.579 1.936; H 0.273 -0.688 2.278; C -0.067 3.052 1.045; C -1.217 2.523 0.202; C -1.002 2.845 -1.267; C -2.539 3.090 0.689; O -1.377 1.100 0.379; H -0.210 2.788 2.094; H 0.885 2.643 0.698; H -0.009 4.139 0.967; H -0.071 2.402 -1.626; H -0.944 3.925 -1.420; H -1.829 2.455 -1.863; H -3.363 2.677 0.107; H -2.549 4.177 0.586; H -2.697 2.836 1.738"}}, {"species": "tBuOH", "name": "tert-butanol", "formula": "C4H10O", "smiles": "CC(C)(C)O", "spin": "singlet"}], "run_times": ["search over shapes, conformers and spins, with the learned potential OrbMol-v2, 4 runs (4 to 29 atoms): 11 to 216 s each on 4 vCPUs (AMD EPYC).", "PBE0-D3(BJ) relaxations and vibrations, in the DFT code (29 atoms): 208 s on 16 vCPUs (AMD EPYC).", "single points in four functionals, with PBE0's charges and bond orders, in the DFT code, 3 runs (29 to 33 atoms): 150 to 386 s each on 16 vCPUs (AMD EPYC).", "PBE0-D3(BJ) relaxations and vibrations, in the DFT code, 2 runs (4 to 15 atoms): 7 to 30 s each on 4 vCPUs (AMD EPYC).", "single points in four functionals, with PBE0's charges and bond orders, in the DFT code, 3 runs (4 to 15 atoms): 7 to 38 s each on 4 vCPUs (AMD EPYC).", "PBE0-D3(BJ) relaxations and vibrations, in the DFT code (18 atoms): 121 s on 8 vCPUs (AMD EPYC).", "single points in four functionals, with PBE0's charges and bond orders, in the DFT code (18 atoms): 109 s on 8 vCPUs (AMD EPYC).", "CCSD(T) in a triple-zeta basis, and MP2 in a quadruple-zeta one, in the DFT code, 3 runs (29 to 33 atoms): 43 to 58 s each on one H200.", "CCSD(T) in a triple-zeta basis, and MP2 in a quadruple-zeta one, in the DFT code, 2 runs (4 atoms): 3 to 4 s each on 4 vCPUs (AMD EPYC).", "CCSD(T) in a triple-zeta basis, and MP2 in a quadruple-zeta one, in the DFT code, 2 runs (15 to 18 atoms): 28 to 310 s each on 16 vCPUs (AMD EPYC).", "search for the saddle point, with the learned potential OrbMol-v2 (33 atoms): 1,256 s on 4 vCPUs (AMD EPYC).", "PBE0-D3(BJ) saddle search and vibrations, in the DFT code (33 atoms): 924 s on 16 vCPUs (AMD EPYC).", "ωB97M-V saddle search, relaxations and vibrations, in the DFT code (33 atoms): 392 s on 32 vCPUs (AMD EPYC)."]}